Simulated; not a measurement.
{"formula": "MnPd3Pt4", "space_group": "C2/m", "property": "altermagnetism and spin splitting", "method": {"name": "r²SCAN", "program": "dft", "known_error": "Its classing of a given order agreed with a second analysis for all 137 antiferromagnets in our tests, so it is as sure as the calculated order and structure."}, "notes": ["The values leave out spin–orbit coupling.", "The remaining notes are on the crystal's structure and ground state.", "r²SCAN can give a metal moments that are too large, or that the real one lacks, and can choose the wrong order."], "caution": "The crystal's structure or ground state is in some doubt; see the notes after the results.", "values": {"is_altermagnet": false, "largest_spin_moment_within_a_sphere_μB": 4.12}, "structure": {"cell": {"a": 18.252, "b": 2.775, "c": 4.757, "beta": 94.87}, "sites": [["Mn", "2a", 0, 0, 0], ["Pd", "2d", 0, 0.5, 0.5], ["Pd", "4i", 0.2512, 0, 0.751], ["Pt", "4i", 0.1234, 0, 0.3765], ["Pt", "4i", 0.3782, 0, 0.1226]], "relaxed_in": "r²SCAN", "starting_structure": "a calculated one from the Alexandria database"}, "ground_state": {"method": "r²SCAN", "program": "dft", "energy_above_hull_meV_per_atom": 26, "magnetic_order": "antiferromagnetic"}, "notes_on_the_results": {"notes": ["In the calculated order, spins are opposed in all of the Mn–Mn pairs at 2.78 Å. The real crystal's pattern can be another.", "It isn't an altermagnet, since a translation takes one spin's atoms to the other's, which makes the two spins' bands the same at every k-point. None of the orders that were searched is one.", "The remaining notes are on the crystal's structure and ground state.", "Another structure of this formula, one from Alexandria in space group I4/mmm, lies 20 meV per atom below the crystal."]}}